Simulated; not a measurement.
{"formula": "Ag6Ge2O7", "space_group": "P2_1", "property": "effective masses", "method": {"name": "r²SCAN without spin–orbit coupling or phonons, as the bare bands' conductivity masses, averaged over each edge's carriers at 300 K", "program": "The DFT code and BoltzTraP2 26.3.1"}, "notes": ["A carrier's mass is the harmonic mean over directions.", "The distance to the next band is the least at one k-point, among the states within 0.1 eV of the edge.", "A density-of-states mass gives the effective density of states at 300 K, and can lie under the conductivity mass where a band isn't parabolic.", "Coordinates of k are in the reciprocal axes of the conventional cell.", "The remaining notes are on the crystal's structure and ground state.", "r²SCAN puts Cu's and Ag's filled d levels too high, so such a compound's gap is typically 0.8 to 1.5 eV too narrow, and can close."], "caution": "Some of these results are doubtful; see the notes after them.", "structure": {"cell": {"a": 5.397, "b": 10.104, "c": 15.996, "beta": 89.58}, "sites": [["Ag", "2a", 0.1785, 0, 0.4241], ["Ag", "2a", 0.2716, 0.8096, 0.5844], ["Ag", "2a", 0.2798, 0.5068, 0.178], ["Ag", "2a", 0.2787, 0.0493, 0.2055], ["Ag", "2a", 0.2582, 0.3035, 0.8479], ["Ag", "2a", 0.2795, 0.0194, 0.9234], ["Ag", "2a", 0.2974, 0.8484, 0.0734], ["Ag", "2a", 0.2802, 0.0207, 0.6958], ["Ag", "2a", 0.3023, 0.2921, 0.0511], ["Ag", "2a", 0.2981, 0.3018, 0.3123], ["Ag", "2a", 0.2982, 0.2495, 0.5143], ["Ag", "2a", 0.3089, 0.5159, 0.6735], ["Ge", "2a", 0.2234, 0.7596, 0.8045], ["Ge", "2a", 0.2294, 0.5756, 0.9702], ["Ge", "2a", 0.2446, 0.5551, 0.4351], ["Ge", "2a", 0.289, 0.772, 0.2957], ["O", "2a", 0.0825, 0.8715, 0.2412], ["O", "2a", 0.0907, 0.677, 0.8917], ["O", "2a", 0.107, 0.6891, 0.7137], ["O", "2a", 0.1165, 0.6455, 0.3494], ["O", "2a", 0.1221, 0.6177, 0.528], ["O", "2a", 0.1118, 0.4155, 0.9554], ["O", "2a", 0.1348, 0.6399, 0.0662], ["O", "2a", 0.1286, 0.9262, 0.8119], ["O", "2a", 0.1431, 0.3902, 0.4236], ["O", "2a", 0.4308, 0.0596, 0.5683], ["O", "2a", 0.447, 0.8631, 0.3742], ["O", "2a", 0.4455, 0.0708, 0.0427], ["O", "2a", 0.4497, 0.2494, 0.1895], ["O", "2a", 0.5008, 0.6879, 0.2311]], "relaxed_in": "r²SCAN", "starting_structure": "a calculated one from the Materials Project"}, "values": {"electron_mass_mₑ": 0.49, "electron_masses_by_direction_mₑ": {"at 19° from a": 0.67, "across that direction": 0.43}, "electron_density_of_states_mass_mₑ": 0.49, "effective_density_of_conduction_states_at_300_K_per_cm3": 8.5e+18, "conduction_bottom_at": "Γ", "distance_to_the_next_conduction_band_eV": 0.51, "hole_mass_mₑ": 7.8, "hole_masses_by_direction_mₑ": {"along b": 5.4, "at 2° from the normal to the bc plane": 6.1, "at 2° from c": 30}, "hole_density_of_states_mass_mₑ": 6.4, "effective_density_of_valence_states_at_300_K_per_cm3": 4.1e+20, "valence_top_at": "zone-boundary point k = (0.5, 0, 0.5)", "distance_to_the_next_valence_band_eV": 0.0}, "ground_state": {"method": "r²SCAN", "program": "dft", "energy_above_hull_meV_per_atom": 17, "magnetic_order": "none"}, "notes_on_the_results": {"notes": ["The gap of these bands, 0.28 eV, is well under HSE06's with spin–orbit coupling, 1.13, so their edges may be other states than the real ones, or have other shapes."], "on_the_method": {"known_error": "We have no test on bands as narrow as its holes', whose masses depend strongly on the functional, and whose real carriers often hop as small polarons."}}, "run_times": {"this_property": ["r²SCAN single point with band energies, 9 runs (60 atoms, 30 k-points): from 35 s (bands at 1 k-point) to 5.7 min (bands at 248 k-points) on 16 vCPUs, summing to 35 min.", "BoltzTraP2, band interpolation and Boltzmann transport (60 atoms, 10 bands, 510 irreducible k-points): 8 s on 4 vCPUs (Intel Xeon).", "Together these used 9.4 vCPU-hours."]}}